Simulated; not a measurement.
{"formula": "Cs2Pb(TeO3)2", "space_group": "R-3m", "property": "band gap", "method": {"name": "HSE06, without phonons or spin–orbit coupling, but for the values that name the coupling", "program": "dft", "known_error": "In our tests on 56 compounds of Tl, Pb or Bi, HSE06 without spin–orbit coupling missed the measured gap by 0.5 eV on average, and was usually too wide."}, "notes": ["HSE06's band edges were sought on its k-mesh, at points where the ground state's bands lie at or near their edges, and where its own levels pointed to a narrower gap. So a place that symmetry doesn't fix is usually taken from those bands, and is only rough.", "The change that spin–orbit coupling makes to the gap is from HSE06 made self-consistent with it.", "In our tests on 16 gaps under 4 eV, HSE06 with the coupling was 0.2 eV narrower than measured on average, and it can be 1 eV narrower in an ionic crystal.", "Coordinates of k are in the reciprocal axes of the conventional cell."], "values": {"band_gap_eV": 3.88, "gap_type": "indirect", "valence_top_at": "near k = (0.29, 0.37, 0.81)", "conduction_bottom_at": "zone-boundary point k = (0, 0, 1.5)", "least_direct_gap_eV": 4.13, "least_direct_gap_at": "zone-boundary point k = (0.5, 0, 0.5)", "band_gap_with_spin_orbit_eV": 3.65, "least_direct_gap_with_spin_orbit_eV": 4.04}, "structure": {"cell": {"a": 6.301, "c": 21.352}, "sites": [["Cs", "6c", 0, 0, 0.1926], ["Pb", "3a", 0, 0, 0], ["Te", "6c", 0, 0, 0.3741], ["O", "18h", 0.154, 0.846, 0.588]], "relaxed_in": "r²SCAN", "starting_structure": "a calculated one, made by putting other elements into a structure from the Materials Project or the Crystallography Open Database and relaxing it with the learned potential PET-OMat"}, "ground_state": {"method": "r²SCAN", "program": "dft", "energy_above_hull_meV_per_atom": 10, "band_gap_eV": 3.19, "band_gap_with_spin_orbit_eV": 2.97, "magnetic_order": "none"}, "run_times": {"this_property": ["HSE06 single point with band energies, 2 runs (11 atoms): 11 s (16 k-points, bands at 4 k-points) and 15 s (25 k-points, bands at 5 k-points) on 16 vCPUs (Intel Xeon).", "HSE06+SOC single point with band energies (11 atoms, 16 k-points, bands at 4 k-points): 1.8 min on 16 vCPUs (AMD EPYC).", "Together these used 35 vCPU-minutes."]}}